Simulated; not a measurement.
{"formula": "ScAg2", "space_group": "I4/mmm", "property": "relaxed structure and ground state", "method": {"name": "r²SCAN0", "program": "dft", "in_general": "The crystal is relaxed with density functional theory in a plane-wave PAW code, using r²SCAN0, a hybrid of r²SCAN with a quarter of exact exchange, with spin. DFT starts from a learned potential's guess (PET-MAD or PET-OMat) where that lies near the starting structure, and from the starting structure too where the guess goes far. A few collinear magnetic orders are tried wherever a moment survives, and the relaxation keeps the starting symmetry unless such an order lowers it. All this is at 0 K, for perfectly ordered crystals, without zero-point energy, spin–orbit coupling, a Hubbard U or long-range dispersion forces. Here r²SCAN relaxes each crystal first and searches its magnetic orders. r²SCAN0 then relaxes it again on a coarser k-mesh, and its energy is corrected to the usual mesh by the change that r²SCAN shows between the two. In HSE06, where we tested it, that leaves an error of about 2 meV per atom in an insulator, and up to 20 in a metal. Where both functionals give a crystal no moments and a gap of over 0.15 eV, and r²SCAN shows that the coarser mesh displaces its structure, that is corrected in the same way."}, "notes": ["r²SCAN0 began from r²SCAN's result, and ran on a coarser k-mesh. Its energy is corrected to the usual mesh by the change that r²SCAN shows between the two, which in a metal leaves it uncertain by 5 to 20 meV per atom."], "values": {"volume_Å3_per_atom": 18.52, "density_g_per_cm3": 7.79, "formation_energy_eV_per_atom": -0.282, "band_gap_eV": 0.0, "magnetic_order": "none"}, "structure": {"cell": {"a": 3.525, "c": 8.942}, "sites": [["Sc", "2a", 0, 0, 0], ["Ag", "4e", 0, 0, 0.3327]], "relaxed_in": "r²SCAN0", "starting_structure": "a calculated one from the Materials Project", "before_relaxation": {"space_group": "I4/mmm", "cell": {"a": 3.538, "c": 8.926}, "sites": [["Sc", "2a", 0, 0, 0], ["Ag", "4e", 0, 0, 0.3334]]}}, "notes_on_the_results": {"notes": ["Relaxed ScAg₂: space group I4/mmm, 3 atoms in the primitive cell, 18.52 Å³ per atom, 7.79 g/cm³", "Neighbours: Sc has 10 Ag (8 at 2.91 and 2 at 2.98 Å) and 4 Sc at 3.53 Å. Ag has 5 Ag (4 at 2.90 and 1 at 2.99 Å) and 5 Sc (4 at 2.91 and 1 at 2.98 Å).", "Formation energy: −0.282 eV per atom, from hcp Sc (space group P6_3/mmc, ferromagnetic in the lowest state that our search found in r²SCAN0, unlike the real metal) and fcc Ag (space group Fm-3m).", "Magnetism: no moments. No lower state with moments came from a search in r²SCAN.", "r²SCAN had relaxed the crystal to 18.55 Å³ per atom.", "Band gap (r²SCAN0): none, so it is a metal."]}, "run_times": {"this_calculation": ["r²SCAN single point, 10 runs: from 6 s (3 atoms, 147 k-points, spin-polarised) to 16 s (3 atoms, 4,000 k-points) on 4 vCPUs, summing to 92 s.", "r²SCAN relaxation (3 atoms, 864 k-points, 6 steps): 8 s on 4 vCPUs (AMD EPYC).", "r²SCAN relaxation (3 atoms, 4,000 k-points, 5 steps): 8 s on 16 vCPUs (AMD EPYC).", "r²SCAN0 relaxation (3 atoms, 512 k-points, 4 steps): 55 min on 16 vCPUs (AMD EPYC).", "Together these used 15 vCPU-hours."]}}